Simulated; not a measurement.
{"formula": "ZrSiSe", "space_group": "P4/nmm", "property": "dilute substitutional solute", "of": {"solute": "As"}, "method": {"name": "r²SCAN supercell, relaxed in a fixed cell and corrected for its strain", "program": "dft", "known_error": "In pure non-magnetic metals, plain r²SCAN missed 22 measured heats of solution by 0.13 eV on average and up to 0.5, 32 changes of volume by 0.6 Å³ and up to 3.8, with transition metals' the worst, and 18 bindings with a vacancy by 0.07 eV and up to 0.2, and all three heats at saturation were 0.3 to 0.7 eV too high; no compound was checked."}, "notes": ["One atom of As took the place of one of Se or Si or Zr in a supercell of 48 atoms that repeats every 10.2 Å, and the atoms were relaxed in the fixed cell. Each of three unlike sites was calculated."], "values": {"replaces": "Se", "heat_of_solution_from_its_element_eV": -0.53, "chemical_potential_of_the_replaced_atom_for_that_heat_from_its_element_eV": -1.65, "replaces_at_saturation": "Si", "heat_of_solution_at_saturation_eV": 0.17, "change_of_volume_Å3_per_solute_atom": -0.8}, "structure": {"origin_choice": 2, "cell": {"a": 3.604, "c": 8.681}, "sites": [["Zr", "2c", 0.25, 0.25, 0.2485], ["Si", "2a", 0.75, 0.25, 0], ["Se", "2c", 0.25, 0.25, 0.6301]], "relaxed_in": "r²SCAN", "starting_structure": "a measured one from the Crystallography Open Database"}, "ground_state": {"method": "r²SCAN", "program": "dft", "energy_above_hull_meV_per_atom": 0, "magnetic_order": "none"}, "notes_on_the_results": {"notes": ["Its heat of solution on Se is −0.53 eV, counted from black As (space group Cmce, not its usual form), so dissolving it gives off heat. That is for the growth of the host that favours the solute most, with a chemical potential, counted from the element at 0 K, of −1.65 eV for Se, in equilibrium with solid ZrSi from the Materials Project. The heat would be −0.52 eV on Si and 2.10 eV on Zr, in the growth that favours each. So those differences needn't be site preferences. The As prefers the site of Se to that of Si by 0.02 eV where the host is grown poorest in Se or Si, and the site of Si to that of Se by 0.06 eV where it is poorest in Zr. At saturation the heat on Si is 0.17 eV, with chemical potentials, counted from the elements at 0 K, of −0.23 eV for As and −0.01 eV for Si, in equilibrium with solid ZrAsSe from Alexandria. That heat depends on how stable solid ZrAsSe really is, for which only a predicted structure was used. The higher the heat at saturation, the less dissolves.", "With the As on Se, relaxing moves the nearest atoms: 4 Zr by 0.02 Å inwards. The As ends 0.02 Å off the site, and as nearest neighbours has 4 Zr at 2.73 Å. By the cell's stress and the host's bulk modulus, each atom of As would shrink the crystal by 0.8 Å³, or 4% of a mean atom's volume. This state has no moments, and no run started with one on the solute.", "On Si the As would change the volume by +2.8 Å³, and has 4 Si at 2.62 Å and 4 Zr at 2.81 Å. On Zr it would change the volume by +6.1 Å³, ends 0.63 Å off the site, and has 4 Si at 2.49 Å.", "No site between the atoms was calculated. Each cell was relaxed again after the As had been pushed 0.3 Å off its place, so that no symmetry could hold it. That gained no more than 0.02 eV. A lower form may still have been missed. Zero-point motion and the entropy of vibrations are left out."]}, "run_times": {"this_property": ["Choice of a supercell: 3 s on 16 vCPUs (AMD EPYC).", "r²SCAN single point, 3 runs (6 atoms, 1,600 k-points): 13 to 14 s each on 4 vCPUs (AMD EPYC), summing to 40 s.", "r²SCAN single point, 6 runs (48 atoms): from 23 s (16 k-points, spin-polarised) to 65 s (200 k-points) on 16 vCPUs (AMD EPYC), summing to 4.3 min.", "r²SCAN relaxation in a fixed cell, 9 runs (48 atoms, 16 k-points): from 18 s (4 steps) to 51 s (5 steps) on 16 vCPUs (AMD EPYC), summing to 4.2 min.", "Together these used 2.3 vCPU-hours.", "Its runs, timed or not, include those on the perfect crystal, but not any shared ones behind its elements' energies and its competing phases."]}}